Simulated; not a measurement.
{"formula": "RbAuBr6", "space_group": "P-1", "property": "refractive index and optical absorption", "method": {"name": "r²SCAN+rVV10 by independent particles, moved to HSE06's gap, without excitons, local fields, phonons or spin–orbit coupling", "program": "dft", "known_error": "In our tests on 54 crystals with direct gaps over 1.2 eV, it missed the refractive index measured below the gap by 3% on average, while Abbe numbers were about a quarter too high, and absorption near the edge was often only half the measured."}, "notes": ["Local fields, which are strong in a molecule or a molecular ion, would lower the index most along its bonds, and can halve the birefringence. If p, d or f levels of Au form a band edge, spin–orbit coupling mixes them, which can brighten a weak or forbidden transition, though not one that parity forbids, and can shrink the spread between polarisations.", "The onsets share the error of HSE06's gap. In our one test on a compound with trivalent Cu, Ag or Au, the mixed-valent AgO, HSE06's gap was a few tenths of an eV narrower than the measured one, though it often overstates other metals' gaps between d levels.", "Coordinates of k are in the reciprocal axes of the conventional cell.", "The remaining notes are on the crystal's structure and ground state.", "In our tests on compounds of Rh, Ir, Pd, Pt or Au with oxygen or a halogen, the gap in r²SCAN+rVV10 was typically 30 to 50% narrower than HSE06's, which may itself be too wide."], "values": {"refractive_index_at_long_wavelengths": 2.24, "electronic_permittivity": 5.0, "refractive_index_at_589_nm": 2.53, "refractive_index_at_589_nm_by_polarisation": {"at 41° from a": 2.4, "at 38° from b": 2.43, "at 44° from c": 2.76}, "birefringence_at_long_wavelengths": 0.288, "birefringence_at_589_nm": 0.364, "abbe_number": null, "onset_of_direct_absorption_at_1_per_μm_eV": 2.38, "onset_above_band_gap_eV": 0.31, "onset_of_direct_absorption_at_10_per_μm_eV": 2.74, "direct_absorption_at_589_nm_per_μm": 0, "efficiency_of_an_ideal_solar_cell_0.5_μm_thick_by_direct_absorption_percent": 13.1}, "structure": {"cell": {"a": 5.228, "b": 7.036, "c": 7.678, "alpha": 99.34, "beta": 94.42, "gamma": 107.73}, "sites": [["Rb", "1a", 0, 0, 0], ["Au", "1f", 0.5, 0, 0.5], ["Br", "2i", 0.2057, 0.5699, 0.1041], ["Br", "2i", 0.2793, 0.2366, 0.6384], ["Br", "2i", 0.3891, 0.7965, 0.7301]], "relaxed_in": "r²SCAN+rVV10", "starting_structure": "a guess, made by putting other elements into another crystal's structure, and relaxing or resizing it with learned potentials"}, "ground_state": {"method": "r²SCAN+rVV10", "program": "dft", "energy_above_hull_meV_per_atom": 7, "magnetic_order": "none"}, "notes_on_the_results": {"notes": ["Every transition is moved up by 0.75 eV, which makes the least direct gap 2.26 eV, as in HSE06. The band gap in HSE06 is 2.07 eV, and without phonons nothing is absorbed between the two.", "The transition across r²SCAN+rVV10's least direct gap, at the zone-boundary point k = (0.5, −0.5, 0), is forbidden or nearly so: its Kane energy 2|p|²/m is under 0.01 eV. The first transition at that point whose mean Kane energy is 1 eV or more lies 0.92 eV higher.", "Some polarisation reaches 1 per μm at 2.33 eV, and at 2.60 eV all of them do, a spread of 0.27 eV. The first polarisation lies at 34° from b and the last at 36° from a, 88° apart.", "Up to 9 eV, the mean ε₂, smoothed by 0.1 eV, has peaks of 8.7 at 3.5 eV and 3.9 at 4.6 eV.", "The mean index rises by 0.4422 from 656 to 486 nm, for an Abbe number of 3.5, which doesn't count, since the crystal absorbs at or near those wavelengths.", "Sunlight (AM1.5G) offers 13.1 mA/cm² above the band gap of 2.07 eV, of which a film 500 nm thick on a mirror, with no reflection at its front, absorbs 8.1 by direct transitions. With only the radiative loss of a perfect absorber with that gap, a film's efficiency would be 13.1%.", "In hindsight, the test on AgO probably shows no error of HSE06's."]}, "run_times": {"this_property": ["HSE06 single point with band energies (8 atoms, 60 k-points, bands at 8 k-points): 15 s on 16 vCPUs (AMD EPYC).", "r²SCAN+rVV10 single point with independent-particle optics (8 atoms, 72 k-points, 36-point k-mesh for the optics, 81 bands, k·p interpolation between the k-points): 33 s on 4 vCPUs (AMD EPYC).", "r²SCAN+rVV10 single point with independent-particle optics (8 atoms, 72 k-points, 1 k-point for the optics, 17 empty bands): 39 s on 4 vCPUs (AMD EPYC).", "Together these used 8.8 vCPU-minutes."]}}